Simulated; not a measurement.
{"formula": "MnGeP2", "space_group": "I-42d", "property": "relaxed structure and ground state", "method": {"name": "r²SCAN", "program": "dft", "in_general": "The crystal is relaxed with density functional theory in a plane-wave PAW code, using r²SCAN, a meta-GGA functional, with spin. DFT starts from a learned potential's guess (PET-MAD or PET-OMat) where that lies near the starting structure, and from the starting structure too where the guess goes far. A few collinear magnetic orders are tried wherever a moment survives, and the relaxation keeps the starting symmetry unless such an order lowers it. All this is at 0 K, for perfectly ordered crystals, without zero-point energy, spin–orbit coupling, a Hubbard U or long-range dispersion forces."}, "structure": {"cell": {"a": 5.578, "c": 10.585}, "sites": [["Mn", "4a", 0, 0, 0], ["Ge", "4b", 0, 0, 0.5], ["P", "8d", 0.2631, 0.25, 0.125]], "relaxed_in": "r²SCAN", "starting_structure": "a calculated one from the Alexandria database", "before_relaxation": {"space_group": "I-42d", "cell": {"a": 5.5, "c": 10.689}, "sites": [["Mn", "4a", 0, 0, 0], ["Ge", "4b", 0, 0, 0.5], ["P", "8d", 0.2387, 0.25, 0.125]]}}, "values": {"volume_Å3_per_atom": 20.58, "density_g_per_cm3": 3.82, "formation_energy_eV_per_atom": -0.274, "cohesive_energy_eV_per_atom": 3.74, "band_gap_eV": 1.11, "least_direct_gap_eV": 1.41, "magnetic_order": "antiferromagnetic", "net_spin_moment_μB_per_formula_unit": 0.0, "largest_atomic_spin_moment_μB": 3.91}, "notes_on_the_results": {"notes": ["Relaxed MnGeP₂: space group I-42d, 8 atoms in the primitive cell, 20.58 Å³ per atom, 3.82 g/cm³", "Neighbours: Mn has 4 P at 2.42 Å [MnP₄ tetrahedron, angles 107 to 114°]. Ge has 4 P at 2.33 Å [GeP₄ tetrahedron]. P has 2 Ge at 2.33 Å and 2 Mn at 2.42 Å. The shortest Mn–Mn distance is 3.84 Å, Mn–Ge 3.84 Å and Ge–Ge 3.84 Å.", "Formation energy: −0.274 eV per atom, from antiferromagnetic δ-Mn (space group Im-3m, lower in r²SCAN than its usual form), Ge (space group Fd-3m) and black P (space group Cmce; measured enthalpies usually start from red P or else from white P, which lies higher).", "Magnetism: antiferromagnetic, with no net moment. Spins are opposed in all of the Mn–Mn pairs at 3.84 Å. The spins form alternating (001) layers, 2.6 Å apart. The moments within atomic spheres, whose radii are about 0.4 of each atom's shortest bond and so grow with it, are Mn ±3.91 μB.", "This is the lowest state found from six collinear starts. On the structure relaxed from parallel spins, rougher runs with fewer k-points give the states these energies in meV per Mn, by the share of Mn–Mn pairs that are opposed: this order (all at 3.88 Å and none at 5.62 Å), −182; 3/4 at 3.88 Å and half at 5.62 Å, −149; half at 3.88 Å and none at 5.62 Å, −104; half at 3.88 Å and all at 5.62 Å, −103; parallel, 0. With each relaxed and with the full k-points, this state lies 198 meV per Mn below parallel spins. The list leaves out further states, from −73 up. In the list, the state at 0 is a metal.", "Band gap (r²SCAN): 1.11 eV, indirect, from Γ to the zone-boundary point k = (0, 0, 1). The least direct gap is 1.41 eV, at a point near k = (0.16, 0.02, 1). Here k is in the reciprocal axes of the conventional cell."]}, "run_times": {"this_calculation": ["The learned potential PET-OMat, first guess at the structure, which DFT may not use (8 atoms): 13 s on 4 vCPUs (AMD EPYC).", "r²SCAN single point, 6 runs (8 atoms, spin-polarised): from 10 s (200 k-points, light settings) to 24 s (600 k-points) on 4 vCPUs (AMD EPYC), summing to 80 s.", "r²SCAN single point, 4 runs (16 atoms, spin-polarised, light settings): from 7 s to 25 s (both of those: 128 k-points) on 16 vCPUs, summing to 54 s.", "r²SCAN relaxation (8 atoms, 245 k-points, spin-polarised, 6 steps): 8 s on 16 vCPUs (AMD EPYC).", "r²SCAN relaxation (8 atoms, 75 k-points, spin-polarised, 5 steps): 11 s on 4 vCPUs (AMD EPYC).", "r²SCAN single point with band energies (8 atoms, 245 k-points, bands at 84 k-points, spin-polarised): 15 s on 16 vCPUs (AMD EPYC).", "r²SCAN single point with band energies, 2 runs (8 atoms, 245 k-points, spin-polarised): 15 s (bands at 17 k-points) and 16 s (bands at 20 k-points) on 4 vCPUs (AMD EPYC).", "Together these used 30 vCPU-minutes."]}}